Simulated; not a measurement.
{"material": "amorphous Ca₀.₆Ti₀.₄O₁.₄ on GaN", "family": "amorphous insulators on GaN and silicon carbide", "design": {"channel": "GaN", "host": "Ca", "guest": "Ti", "share": 0.4, "nitrogen": 0}, "what": "one periodic stack of amorphous Ca₀.₆Ti₀.₄O₁.₄ and GaN(0001), with two interfaces", "formula": "Ca28Ga120Ti19H18N120O75", "method": "Quenched from the melt with the learned potential PET-MAD, and partly relaxed in r²SCAN with the channel's inner planes held. The barriers use this stack's line-up, HSE06 edges for the channel, and dielectric-dependent PBE0 edges for the vibrating glass. The channel is two mirrored halves, whose backs are capped with hydrogen and face each other across a gap.", "check_against_measurements": {"summary": "Barriers for holes were compared with 18 photoemission values from three groups, mostly of simple oxides on GaN. A change of insulator within one group's values was 0.63 eV off, against 1.03 eV for predicting no change, but among the metal oxides alone it was hardly better than predicting no change. Barriers for electrons failed the same check (1.6 eV off, no better than no change), and oxynitrides, the interface's own dipole and the other properties are unchecked.", "properties": {"barrier for holes": {"bar": "missed, with an error in a change of 0.63 eV, where 0.5 was allowed and predicting no change gives 1.03", "least_change_taken_as_resolved": "0.65 eV"}}, "failed": {"barrier for electrons": "an error in a change of 1.63 eV, against a bar of 0.50 and 1.60 for predicting no change"}}, "known_limit": "Against 12 measured cases on GaN and SiC, ten of this method's conduction edges were within about 0.8 eV, as often high as low. MgO's was about 3 eV too low, and that of an oxide of Al and Ti 1.5 eV too high. So a change in the barrier for electrons between insulators was no better than predicting none.", "caveats": ["By our own rule, a cell is partly crystallised if its cations' strongest Bragg peak is over half a perfect crystal's. Glassy ones have 0.15 to 0.4 of it, and some lie between.", "The hybrid's gaps of these glasses can miss those of real films by about 2 eV either way. Silica's is 9.9 eV against a measured 8.9 (Afanas'ev and Stesmans, 2000), and MgO's barriers on GaN are 2.3 eV for holes and 0.1 for electrons, against a measured 1.2 and 2.8 (Supardan and colleagues, 2019)."], "quench_ps": 13.8, "partly_crystallised": false, "strongest_bragg_peak_of_the_cations": 0.218, "barriers_ev": {"electrons": 1.264, "holes": 1.54}, "r2scan_gap_at_one_k_point_ev": 2.334, "largest_force_left_ev_angstrom": 0.483, "structure_from_learned_potential": {"lattice_angstrom": [[9.567, 5.524, 0.0], [-9.567, 5.524, 0.0], [0.0, 0.0, 48.062]], "sites_fractional": [["Ga", 0.0088, 0.5022, 0.5833], ["Ga", 0.1622, 0.8335, 0.5855], ["Ga", 0.003, 0.0032, 0.5811], ["Ga", 0.1679, 0.3318, 0.5831], ["Ga", 0.3334, 0.6659, 0.5839], ["Ga", 0.3384, 0.1662, 0.5846], ["Ga", 0.5011, 0.4999, 0.5827], ["Ga", 0.664, 0.8305, 0.5853], ["Ga", 0.5, 0.0029, 0.5861], ["Ga", 0.6665, 0.3356, 0.5834], ["Ga", 0.8323, 0.6653, 0.5829], ["Ga", 0.8329, 0.1647, 0.5823], ["N", 0.1701, 0.6706, 0.5704], ["N", 0.333, 0.9978, 0.5712], ["N", 0.1735, 0.1688, 0.5698], ["N", 0.3338, 0.4998, 0.5704], ["N", 0.4997, 0.836, 0.5717], ["N", 0.5017, 0.3347, 0.5697], ["N", 0.6663, 0.6674, 0.5701], ["N", 0.8296, 0.9962, 0.5703], ["N", 0.6661, 0.1675, 0.5712], ["N", 0.8381, 0.4997, 0.571], ["N", 0.9971, 0.8326, 0.57], ["N", 0.0008, 0.3311, 0.5697], ["Ga", 0.1675, 0.6678, 0.53], ["Ga", 0.3333, 0.9994, 0.5305], ["Ga", 0.1686, 0.1675, 0.5295], ["Ga", 0.3335, 0.5002, 0.5297], ["Ga", 0.5001, 0.8342, 0.5306], ["Ga", 0.4998, 0.3332, 0.5295], ["Ga", 0.6667, 0.6673, 0.5297], ["Ga", 0.8321, 0.9987, 0.5296], ["Ga", 0.6658, 0.1663, 0.5301], ["Ga", 0.8341, 0.4998, 0.5299], ["Ga", 0.0001, 0.8329, 0.5296], ["Ga", 0.0003, 0.3332, 0.5294], ["N", 0.0, 0.5, 0.5164], ["N", 0.1667, 0.8333, 0.5164], ["N", 0.0, 0.0, 0.5164], ["N", 0.1667, 0.3333, 0.5164], ["N", 0.3333, 0.6667, 0.5164], ["N", 0.3333, 0.1667, 0.5164], ["N", 0.5, 0.5, 0.5164], ["N", 0.6667, 0.8333, 0.5164], ["N", 0.5, 0.0, 0.5164], ["N", 0.6667, 0.3333, 0.5164], ["N", 0.8333, 0.6667, 0.5164], ["N", 0.8333, 0.1667, 0.5164], ["Ga", 0.0, 0.5, 0.4757], ["Ga", 0.1667, 0.8333, 0.4757], ["Ga", 0.0, 0.0, 0.4757], ["Ga", 0.1667, 0.3333, 0.4757], ["Ga", 0.3333, 0.6667, 0.4757], ["Ga", 0.3333, 0.1667, 0.4757], ["Ga", 0.5, 0.5, 0.4757], ["Ga", 0.6667, 0.8333, 0.4757], ["Ga", 0.5, 0.0, 0.4757], ["Ga", 0.6667, 0.3333, 0.4757], ["Ga", 0.8333, 0.6667, 0.4757], ["Ga", 0.8333, 0.1667, 0.4757], ["N", 0.1667, 0.6667, 0.4624], ["N", 0.3333, 1.0, 0.4624], ["N", 0.1667, 0.1667, 0.4624], ["N", 0.3333, 0.5, 0.4624], ["N", 0.5, 0.8333, 0.4624], ["N", 0.5, 0.3333, 0.4624], ["N", 0.6667, 0.6667, 0.4624], ["N", 0.8333, 1.0, 0.4624], ["N", 0.6667, 0.1667, 0.4624], ["N", 0.8333, 0.5, 0.4624], ["N", 0.0, 0.8333, 0.4624], ["N", 1.0, 0.3333, 0.4624], ["Ga", 0.1667, 0.6667, 0.4217], ["Ga", 0.3333, 1.0, 0.4217], ["Ga", 0.1667, 0.1667, 0.4217], ["Ga", 0.3333, 0.5, 0.4217], ["Ga", 0.5, 0.8333, 0.4217], ["Ga", 0.5, 0.3333, 0.4217], ["Ga", 0.6667, 0.6667, 0.4217], ["Ga", 0.8333, 1.0, 0.4217], ["Ga", 0.6667, 0.1667, 0.4217], ["Ga", 0.8333, 0.5, 0.4217], ["Ga", 0.0, 0.8333, 0.4217], ["Ga", 1.0, 0.3333, 0.4217], ["N", 0.0, 0.5, 0.4083], ["N", 0.1667, 0.8333, 0.4083], ["N", 0.0, 0.0, 0.4083], ["N", 0.1667, 0.3333, 0.4083], ["N", 0.3333, 0.6667, 0.4083], ["N", 0.3333, 0.1667, 0.4083], ["N", 0.5, 0.5, 0.4083], ["N", 0.6667, 0.8333, 0.4083], ["N", 0.5, 0.0, 0.4083], ["N", 0.6667, 0.3333, 0.4083], ["N", 0.8333, 0.6667, 0.4083], ["N", 0.8333, 0.1667, 0.4083], ["Ga", 0.0, 0.5, 0.3676], ["Ga", 0.1667, 0.8333, 0.3676], ["Ga", 0.0, 0.0, 0.3676], ["Ga", 0.1667, 0.3333, 0.3676], ["Ga", 0.3333, 0.6667, 0.3676], ["Ga", 0.3333, 0.1667, 0.3676], ["Ga", 0.5, 0.5, 0.3676], ["Ga", 0.6667, 0.8333, 0.3676], ["Ga", 0.5, 0.0, 0.3676], ["Ga", 0.6667, 0.3333, 0.3676], ["Ga", 0.8333, 0.6667, 0.3676], ["Ga", 0.8333, 0.1667, 0.3676], ["N", 0.1667, 0.6667, 0.3543], ["N", 0.3333, 1.0, 0.3543], ["N", 0.1667, 0.1667, 0.3543], ["N", 0.3333, 0.5, 0.3543], ["N", 0.5, 0.8333, 0.3543], ["N", 0.5, 0.3333, 0.3543], ["N", 0.6667, 0.6667, 0.3543], ["N", 0.8333, 1.0, 0.3543], ["N", 0.6667, 0.1667, 0.3543], ["N", 0.8333, 0.5, 0.3543], ["N", 0.0, 0.8333, 0.3543], ["N", 1.0, 0.3333, 0.3543], ["H", 0.3333, 1.0, 0.3331], ["H", 0.1667, 0.1667, 0.3331], ["H", 0.3333, 0.5, 0.3331], ["H", 0.5, 0.8333, 0.3331], ["H", 0.6667, 0.6667, 0.3331], ["H", 0.6667, 0.1667, 0.3331], ["H", 0.8333, 0.5, 0.3331], ["H", 0.0, 0.8333, 0.3331], ["H", 1.0, 0.3333, 0.3331], ["Ga", 0.0, 0.4997, 0.0084], ["Ga", 0.166, 0.8353, 0.0016], ["Ga", 0.9977, 0.002, 0.9991], ["Ga", 0.1701, 0.3343, 0.0043], ["Ga", 0.3361, 0.6677, 0.0001], ["Ga", 0.3324, 0.1675, 0.0023], ["Ga", 0.5022, 0.5007, 0.9988], ["Ga", 0.6654, 0.8339, 0.9974], ["Ga", 0.5, 0.0038, 0.9958], ["Ga", 0.6713, 0.3356, 0.9972], ["Ga", 0.8364, 0.671, 0.9984], ["Ga", 0.8326, 0.1671, 0.996], ["N", 0.1684, 0.6682, 0.0136], ["N", 0.3359, 0.0003, 0.0135], ["N", 0.1642, 0.1645, 0.0148], ["N", 0.3382, 0.5042, 0.0145], ["N", 0.4992, 0.8372, 0.0119], ["N", 0.5034, 0.335, 0.0125], ["N", 0.6676, 0.6677, 0.0124], ["N", 0.8323, 0.0018, 0.012], ["N", 0.6674, 0.1672, 0.0114], ["N", 0.8339, 0.5021, 0.0136], ["N", 1.0, 0.8368, 0.0135], ["N", 0.998, 0.3312, 0.0138], ["Ga", 0.1692, 0.6688, 0.0551], ["Ga", 0.3354, 0.0003, 0.0539], ["Ga", 0.1659, 0.1647, 0.0548], ["Ga", 0.3356, 0.5016, 0.0545], ["Ga", 0.5012, 0.8353, 0.0529], ["Ga", 0.5012, 0.3343, 0.0534], ["Ga", 0.6666, 0.6674, 0.0531], ["Ga", 0.8329, 0.0001, 0.0529], ["Ga", 0.6665, 0.1663, 0.0524], ["Ga", 0.8305, 0.5001, 0.0546], ["Ga", 0.9993, 0.834, 0.0538], ["Ga", 0.9983, 0.3301, 0.055], ["N", 0.0, 0.5, 0.0674], ["N", 0.1667, 0.8333, 0.0674], ["N", 0.0, 0.0, 0.0674], ["N", 0.1667, 0.3333, 0.0674], ["N", 0.3333, 0.6667, 0.0674], ["N", 0.3333, 0.1667, 0.0674], ["N", 0.5, 0.5, 0.0674], ["N", 0.6667, 0.8333, 0.0674], ["N", 0.5, 0.0, 0.0674], ["N", 0.6667, 0.3333, 0.0674], ["N", 0.8333, 0.6667, 0.0674], ["N", 0.8333, 0.1667, 0.0674], ["Ga", 0.0, 0.5, 0.1081], ["Ga", 0.1667, 0.8333, 0.1081], ["Ga", 0.0, 0.0, 0.1081], ["Ga", 0.1667, 0.3333, 0.1081], ["Ga", 0.3333, 0.6667, 0.1081], ["Ga", 0.3333, 0.1667, 0.1081], ["Ga", 0.5, 0.5, 0.1081], ["Ga", 0.6667, 0.8333, 0.1081], ["Ga", 0.5, 0.0, 0.1081], ["Ga", 0.6667, 0.3333, 0.1081], ["Ga", 0.8333, 0.6667, 0.1081], ["Ga", 0.8333, 0.1667, 0.1081], ["N", 0.1667, 0.6667, 0.1214], ["N", 0.3333, 1.0, 0.1214], ["N", 0.1667, 0.1667, 0.1214], ["N", 0.3333, 0.5, 0.1214], ["N", 0.5, 0.8333, 0.1214], ["N", 0.5, 0.3333, 0.1214], ["N", 0.6667, 0.6667, 0.1214], ["N", 0.8333, 1.0, 0.1214], ["N", 0.6667, 0.1667, 0.1214], ["N", 0.8333, 0.5, 0.1214], ["N", 0.0, 0.8333, 0.1214], ["N", 1.0, 0.3333, 0.1214], ["Ga", 0.1667, 0.6667, 0.1621], ["Ga", 0.3333, 1.0, 0.1621], ["Ga", 0.1667, 0.1667, 0.1621], ["Ga", 0.3333, 0.5, 0.1621], ["Ga", 0.5, 0.8333, 0.1621], ["Ga", 0.5, 0.3333, 0.1621], ["Ga", 0.6667, 0.6667, 0.1621], ["Ga", 0.8333, 1.0, 0.1621], ["Ga", 0.6667, 0.1667, 0.1621], ["Ga", 0.8333, 0.5, 0.1621], ["Ga", 0.0, 0.8333, 0.1621], ["Ga", 1.0, 0.3333, 0.1621], ["N", 0.0, 0.5, 0.1754], ["N", 0.1667, 0.8333, 0.1754], ["N", 0.0, 0.0, 0.1754], ["N", 0.1667, 0.3333, 0.1754], ["N", 0.3333, 0.6667, 0.1754], ["N", 0.3333, 0.1667, 0.1754], ["N", 0.5, 0.5, 0.1754], ["N", 0.6667, 0.8333, 0.1754], ["N", 0.5, 0.0, 0.1754], ["N", 0.6667, 0.3333, 0.1754], ["N", 0.8333, 0.6667, 0.1754], ["N", 0.8333, 0.1667, 0.1754], ["Ga", 0.0, 0.5, 0.2161], ["Ga", 0.1667, 0.8333, 0.2161], ["Ga", 0.0, 0.0, 0.2161], ["Ga", 0.1667, 0.3333, 0.2161], ["Ga", 0.3333, 0.6667, 0.2161], ["Ga", 0.3333, 0.1667, 0.2161], ["Ga", 0.5, 0.5, 0.2161], ["Ga", 0.6667, 0.8333, 0.2161], ["Ga", 0.5, 0.0, 0.2161], ["Ga", 0.6667, 0.3333, 0.2161], ["Ga", 0.8333, 0.6667, 0.2161], ["Ga", 0.8333, 0.1667, 0.2161], ["N", 0.1667, 0.6667, 0.2295], ["N", 0.3333, 1.0, 0.2295], ["N", 0.1667, 0.1667, 0.2295], ["N", 0.3333, 0.5, 0.2295], ["N", 0.5, 0.8333, 0.2295], ["N", 0.5, 0.3333, 0.2295], ["N", 0.6667, 0.6667, 0.2295], ["N", 0.8333, 1.0, 0.2295], ["N", 0.6667, 0.1667, 0.2295], ["N", 0.8333, 0.5, 0.2295], ["N", 0.0, 0.8333, 0.2295], ["N", 1.0, 0.3333, 0.2295], ["H", 0.3333, 1.0, 0.2507], ["H", 0.1667, 0.1667, 0.2507], ["H", 0.3333, 0.5, 0.2507], ["H", 0.5, 0.8333, 0.2507], ["H", 0.6667, 0.6667, 0.2507], ["H", 0.6667, 0.1667, 0.2507], ["H", 0.8333, 0.5, 0.2507], ["H", 0.0, 0.8333, 0.2507], ["H", 1.0, 0.3333, 0.2507], ["O", 0.3326, 0.645, 0.6228], ["Ti", 0.6613, 0.5107, 0.6424], ["O", 0.0824, 0.6737, 0.8099], ["O", 0.0195, 0.015, 0.9597], ["O", 0.4227, 0.2793, 0.7732], ["O", 0.6731, 0.7841, 0.774], ["O", 0.0367, 0.1619, 0.8872], ["O", 0.3323, 0.5011, 0.6655], ["O", 0.1527, 0.1155, 0.6768], ["O", 0.8388, 0.1597, 0.6213], ["O", 0.9345, 0.9597, 0.73], ["O", 0.4145, 0.5443, 0.7996], ["O", 0.8829, 0.0278, 0.6662], ["Ca", 0.8717, 0.5209, 0.9362], ["Ti", 0.1668, 0.994, 0.9481], ["Ti", 0.3163, 0.4891, 0.9471], ["O", 0.2676, 0.256, 0.8421], ["O", 0.6318, 0.8068, 0.6236], ["Ca", 0.6642, 0.9914, 0.6619], ["O", 0.3652, 0.0448, 0.6725], ["O", 0.494, 0.0098, 0.9568], ["Ti", 0.5972, 0.4688, 0.8846], ["O", 0.8481, 0.5246, 0.6698], ["O", 0.1672, 0.8408, 0.9629], ["Ca", 0.304, 0.8309, 0.6473], ["Ca", 0.7591, 0.7208, 0.7373], ["Ca", 0.9619, 0.8456, 0.6448], ["Ti", 0.8592, 0.0801, 0.8728], ["Ti", 0.1694, 0.4801, 0.646], ["O", 0.7731, 0.1841, 0.8735], ["O", 0.2257, 0.0392, 0.7315], ["Ca", 0.1681, 0.7297, 0.759], ["Ca", 0.0356, 0.2082, 0.9346], ["O", 0.7472, 0.9221, 0.8929], ["Ca", 0.448, 0.0061, 0.7999], ["O", 0.4743, 0.7826, 0.6692], ["O", 0.5075, 0.6008, 0.721], ["Ti", 0.0138, 0.6305, 0.6874], ["O", 0.9936, 0.5643, 0.7205], ["Ca", 0.8485, 0.3525, 0.644], ["O", 0.0143, 0.3448, 0.7983], ["Ca", 0.4978, 0.2179, 0.9372], ["O", 0.2927, 0.9103, 0.8457], ["Ca", 0.5357, 0.1089, 0.8688], ["O", 0.607, 0.814, 0.8285], ["O", 0.9735, 0.7711, 0.7568], ["Ti", 0.0528, 0.3564, 0.7601], ["Ca", 0.3177, 0.2986, 0.6498], ["O", 0.4455, 0.8738, 0.8912], ["Ca", 0.763, 0.3429, 0.7125], ["O", 0.5329, 0.3555, 0.6672], ["Ca", 0.6749, 0.0, 0.9347], ["Ti", 0.9792, 0.1517, 0.6399], ["O", 0.6638, 0.1973, 0.6689], ["Ca", 0.096, 0.1849, 0.81], ["O", 0.5112, 0.5027, 0.6218], ["O", 0.5404, 0.1724, 0.7292], ["O", 0.6178, 0.5226, 0.8491], ["O", 0.7527, 0.5569, 0.9051], ["Ca", 0.8241, 0.8532, 0.8178], ["Ti", 0.0506, 0.9522, 0.757], ["O", 0.5999, 0.0188, 0.7679], ["O", 0.6632, 0.3467, 0.6225], ["Ti", 0.5332, 0.9951, 0.7327], ["Ca", 0.5519, 0.7433, 0.8719], ["O", 0.2004, 0.5302, 0.7522], ["Ca", 0.7977, 0.0192, 0.7573], ["O", 0.1855, 0.3433, 0.9668], ["O", 0.483, 0.4979, 0.9599], ["O", 0.3795, 0.1802, 0.6219], ["O", 0.1624, 0.3228, 0.622], ["O", 0.6692, 0.9932, 0.7136], ["Ca", 0.2701, 0.4112, 0.8746], ["O", 0.3854, 0.322, 0.7165], ["O", 0.1401, 0.258, 0.7581], ["Ti", 0.2106, 0.0093, 0.6922], ["O", 0.3132, 0.6436, 0.9613], ["Ca", 0.3145, 0.815, 0.9344], ["O", 0.848, 0.6692, 0.9612], ["O", 0.8818, 0.079, 0.8348], ["O", 0.312, 0.1494, 0.9641], ["O", 0.8061, 0.6472, 0.6213], ["Ti", 0.5184, 0.7354, 0.7966], ["Ca", 0.6821, 0.6744, 0.9361], ["Ti", 0.5433, 0.4841, 0.7001], ["O", 0.3749, 0.7725, 0.7922], ["O", 0.9669, 0.9963, 0.7845], ["O", 0.1581, 0.7074, 0.898], ["O", 0.2122, 0.4267, 0.917], ["Ca", 0.8067, 0.2431, 0.8263], ["O", 0.136, 0.8282, 0.6226], ["Ca", 0.997, 0.1566, 0.7048], ["O", 0.0134, 0.0318, 0.6189], ["Ti", 0.1424, 0.8502, 0.8195], ["Ti", 0.2813, 0.7671, 0.8718], ["O", 0.2262, 0.0158, 0.9136], ["Ti", 0.3996, 0.2026, 0.7402], ["Ti", 0.4949, 0.6683, 0.646], ["O", 0.6306, 0.6231, 0.6683], ["O", 0.2151, 0.9476, 0.7869], ["O", 0.6837, 0.4993, 0.7194], ["Ca", 0.479, 0.3482, 0.8204], ["O", 0.5114, 0.2753, 0.8906], ["O", 0.5832, 0.1929, 0.8259], ["Ca", 0.3662, 0.4503, 0.7567], ["O", 0.0318, 0.9022, 0.8371], ["O", 0.3596, 0.8434, 0.7281], ["Ca", 0.2132, 0.5677, 0.8119], ["O", 0.5079, 0.0231, 0.6255], ["Ti", 0.5156, 0.1751, 0.6472], ["Ca", 0.1699, 0.0634, 0.8707], ["O", 0.6568, 0.8318, 0.9599], ["O", 0.8498, 0.175, 0.9582], ["O", 0.0287, 0.3175, 0.6651], ["O", 0.9059, 0.2595, 0.7363], ["O", 0.298, 0.6217, 0.8569], ["O", 0.6916, 0.352, 0.9597], ["O", 0.0781, 0.826, 0.6842], ["Ca", 0.3377, 0.6498, 0.7064], ["O", 0.0458, 0.4931, 0.6206], ["O", 0.4946, 0.5485, 0.8986], ["O", 0.1617, 0.6155, 0.6717]]}, "structure_after_r2scan": {"lattice_angstrom": [[9.567, 5.524, 0.0], [-9.567, 5.524, 0.0], [0.0, 0.0, 48.062]], "sites_fractional": [["Ga", 0.0056, 0.5009, 0.5837], ["Ga", 0.159, 0.8328, 0.5854], ["Ga", 0.9994, 0.0026, 0.5817], ["Ga", 0.1648, 0.3308, 0.5834], ["Ga", 0.3304, 0.6646, 0.5839], ["Ga", 0.3353, 0.1654, 0.5847], ["Ga", 0.4982, 0.499, 0.583], ["Ga", 0.661, 0.8297, 0.5854], ["Ga", 0.4971, 0.0019, 0.5863], ["Ga", 0.6634, 0.335, 0.5839], ["Ga", 0.8286, 0.664, 0.5836], ["Ga", 0.83, 0.1642, 0.5825], ["N", 0.1671, 0.6693, 0.5706], ["N", 0.3306, 0.9974, 0.5712], ["N", 0.1702, 0.1676, 0.5702], ["N", 0.3311, 0.4987, 0.5705], ["N", 0.497, 0.8351, 0.5718], ["N", 0.4991, 0.3339, 0.5699], ["N", 0.6635, 0.6665, 0.5703], ["N", 0.8268, 0.9959, 0.5704], ["N", 0.6633, 0.167, 0.5714], ["N", 0.8352, 0.4991, 0.5713], ["N", 0.9935, 0.8319, 0.5703], ["N", 0.9982, 0.3303, 0.5699], ["Ga", 0.1671, 0.6677, 0.5301], ["Ga", 0.3331, 0.9994, 0.5306], ["Ga", 0.1682, 0.1674, 0.5297], ["Ga", 0.3331, 0.4999, 0.5298], ["Ga", 0.4997, 0.8342, 0.5306], ["Ga", 0.4996, 0.3332, 0.5297], ["Ga", 0.6665, 0.6672, 0.5299], ["Ga", 0.8318, 0.9988, 0.5298], ["Ga", 0.6654, 0.1664, 0.5302], ["Ga", 0.8338, 0.4999, 0.5302], ["Ga", 0.9994, 0.8328, 0.5298], ["Ga", 0.0, 0.3331, 0.5296], ["N", 0.0, 0.5, 0.5164], ["N", 0.1667, 0.8333, 0.5164], ["N", 0.0, 0.0, 0.5164], ["N", 0.1667, 0.3333, 0.5164], ["N", 0.3333, 0.6667, 0.5164], ["N", 0.3333, 0.1667, 0.5164], ["N", 0.5, 0.5, 0.5164], ["N", 0.6667, 0.8333, 0.5164], ["N", 0.5, 0.0, 0.5164], ["N", 0.6667, 0.3333, 0.5164], ["N", 0.8333, 0.6667, 0.5164], ["N", 0.8333, 0.1667, 0.5164], ["Ga", 0.0, 0.5, 0.4757], ["Ga", 0.1667, 0.8333, 0.4757], ["Ga", 0.0, 0.0, 0.4757], ["Ga", 0.1667, 0.3333, 0.4757], ["Ga", 0.3333, 0.6667, 0.4757], ["Ga", 0.3333, 0.1667, 0.4757], ["Ga", 0.5, 0.5, 0.4757], ["Ga", 0.6667, 0.8333, 0.4757], ["Ga", 0.5, 0.0, 0.4757], ["Ga", 0.6667, 0.3333, 0.4757], ["Ga", 0.8333, 0.6667, 0.4757], ["Ga", 0.8333, 0.1667, 0.4757], ["N", 0.1667, 0.6667, 0.4624], ["N", 0.3333, 1.0, 0.4624], ["N", 0.1667, 0.1667, 0.4624], ["N", 0.3333, 0.5, 0.4624], ["N", 0.5, 0.8333, 0.4624], ["N", 0.5, 0.3333, 0.4624], ["N", 0.6667, 0.6667, 0.4624], ["N", 0.8333, 1.0, 0.4624], ["N", 0.6667, 0.1667, 0.4624], ["N", 0.8333, 0.5, 0.4624], ["N", 0.0, 0.8333, 0.4624], ["N", 1.0, 0.3333, 0.4624], ["Ga", 0.1667, 0.6667, 0.4217], ["Ga", 0.3333, 1.0, 0.4217], ["Ga", 0.1667, 0.1667, 0.4217], ["Ga", 0.3333, 0.5, 0.4217], ["Ga", 0.5, 0.8333, 0.4217], ["Ga", 0.5, 0.3333, 0.4217], ["Ga", 0.6667, 0.6667, 0.4217], ["Ga", 0.8333, 1.0, 0.4217], ["Ga", 0.6667, 0.1667, 0.4217], ["Ga", 0.8333, 0.5, 0.4217], ["Ga", 0.0, 0.8333, 0.4217], ["Ga", 1.0, 0.3333, 0.4217], ["N", 0.0, 0.5, 0.4083], ["N", 0.1667, 0.8333, 0.4083], ["N", 0.0, 0.0, 0.4083], ["N", 0.1667, 0.3333, 0.4083], ["N", 0.3333, 0.6667, 0.4083], ["N", 0.3333, 0.1667, 0.4083], ["N", 0.5, 0.5, 0.4083], ["N", 0.6667, 0.8333, 0.4083], ["N", 0.5, 0.0, 0.4083], ["N", 0.6667, 0.3333, 0.4083], ["N", 0.8333, 0.6667, 0.4083], ["N", 0.8333, 0.1667, 0.4083], ["Ga", 0.0, 0.5, 0.3676], ["Ga", 0.1667, 0.8333, 0.3676], ["Ga", 0.0, 0.0, 0.3676], ["Ga", 0.1667, 0.3333, 0.3676], ["Ga", 0.3333, 0.6667, 0.3676], ["Ga", 0.3333, 0.1667, 0.3676], ["Ga", 0.5, 0.5, 0.3676], ["Ga", 0.6667, 0.8333, 0.3676], ["Ga", 0.5, 0.0, 0.3676], ["Ga", 0.6667, 0.3333, 0.3676], ["Ga", 0.8333, 0.6667, 0.3676], ["Ga", 0.8333, 0.1667, 0.3676], ["N", 0.1667, 0.6667, 0.3543], ["N", 0.3333, 1.0, 0.3543], ["N", 0.1667, 0.1667, 0.3543], ["N", 0.3333, 0.5, 0.3543], ["N", 0.5, 0.8333, 0.3543], ["N", 0.5, 0.3333, 0.3543], ["N", 0.6667, 0.6667, 0.3543], ["N", 0.8333, 1.0, 0.3543], ["N", 0.6667, 0.1667, 0.3543], ["N", 0.8333, 0.5, 0.3543], ["N", 0.0, 0.8333, 0.3543], ["N", 1.0, 0.3333, 0.3543], ["H", 0.3333, 1.0, 0.3331], ["H", 0.1667, 0.1667, 0.3331], ["H", 0.3333, 0.5, 0.3331], ["H", 0.5, 0.8333, 0.3331], ["H", 0.6667, 0.6667, 0.3331], ["H", 0.6667, 0.1667, 0.3331], ["H", 0.8333, 0.5, 0.3331], ["H", 0.0, 0.8333, 0.3331], ["H", 1.0, 0.3333, 0.3331], ["Ga", 0.0016, 0.4997, 0.0075], ["Ga", 0.1665, 0.8359, 0.0007], ["Ga", 0.9991, 0.002, 0.0001], ["Ga", 0.175, 0.3351, 0.002], ["Ga", 0.3386, 0.6661, 0.9997], ["Ga", 0.3335, 0.1651, 0.0014], ["Ga", 0.5033, 0.5, 0.9989], ["Ga", 0.6671, 0.8356, 0.9984], ["Ga", 0.4987, 0.9998, 0.9966], ["Ga", 0.6772, 0.3357, 0.9969], ["Ga", 0.8372, 0.6709, 0.9979], ["Ga", 0.8344, 0.1663, 0.997], ["N", 0.1707, 0.6686, 0.0127], ["N", 0.3351, 0.999, 0.0136], ["N", 0.1677, 0.1661, 0.0144], ["N", 0.3396, 0.5032, 0.0142], ["N", 0.4995, 0.8345, 0.0126], ["N", 0.5054, 0.3334, 0.0119], ["N", 0.6686, 0.6675, 0.0123], ["N", 0.8342, 0.0019, 0.0129], ["N", 0.6683, 0.1662, 0.0117], ["N", 0.8365, 0.5035, 0.0136], ["N", 0.0008, 0.8358, 0.0135], ["N", 0.0033, 0.3326, 0.0131], ["Ga", 0.1695, 0.6691, 0.0546], ["Ga", 0.3349, 0.0002, 0.0538], ["Ga", 0.1666, 0.1656, 0.0544], ["Ga", 0.3352, 0.5011, 0.0543], ["Ga", 0.5008, 0.8347, 0.0531], ["Ga", 0.5013, 0.3338, 0.0531], ["Ga", 0.6668, 0.6673, 0.053], ["Ga", 0.8331, 0.0, 0.0533], ["Ga", 0.6663, 0.1661, 0.0525], ["Ga", 0.8309, 0.5005, 0.0543], ["Ga", 0.9994, 0.8336, 0.0537], ["Ga", 0.9995, 0.3304, 0.0545], ["N", 0.0, 0.5, 0.0674], ["N", 0.1667, 0.8333, 0.0674], ["N", 0.0, 0.0, 0.0674], ["N", 0.1667, 0.3333, 0.0674], ["N", 0.3333, 0.6667, 0.0674], ["N", 0.3333, 0.1667, 0.0674], ["N", 0.5, 0.5, 0.0674], ["N", 0.6667, 0.8333, 0.0674], ["N", 0.5, 0.0, 0.0674], ["N", 0.6667, 0.3333, 0.0674], ["N", 0.8333, 0.6667, 0.0674], ["N", 0.8333, 0.1667, 0.0674], ["Ga", 0.0, 0.5, 0.1081], ["Ga", 0.1667, 0.8333, 0.1081], ["Ga", 0.0, 0.0, 0.1081], ["Ga", 0.1667, 0.3333, 0.1081], ["Ga", 0.3333, 0.6667, 0.1081], ["Ga", 0.3333, 0.1667, 0.1081], ["Ga", 0.5, 0.5, 0.1081], ["Ga", 0.6667, 0.8333, 0.1081], ["Ga", 0.5, 0.0, 0.1081], ["Ga", 0.6667, 0.3333, 0.1081], ["Ga", 0.8333, 0.6667, 0.1081], ["Ga", 0.8333, 0.1667, 0.1081], ["N", 0.1667, 0.6667, 0.1214], ["N", 0.3333, 1.0, 0.1214], ["N", 0.1667, 0.1667, 0.1214], ["N", 0.3333, 0.5, 0.1214], ["N", 0.5, 0.8333, 0.1214], ["N", 0.5, 0.3333, 0.1214], ["N", 0.6667, 0.6667, 0.1214], ["N", 0.8333, 1.0, 0.1214], ["N", 0.6667, 0.1667, 0.1214], ["N", 0.8333, 0.5, 0.1214], ["N", 0.0, 0.8333, 0.1214], ["N", 1.0, 0.3333, 0.1214], ["Ga", 0.1667, 0.6667, 0.1621], ["Ga", 0.3333, 1.0, 0.1621], ["Ga", 0.1667, 0.1667, 0.1621], ["Ga", 0.3333, 0.5, 0.1621], ["Ga", 0.5, 0.8333, 0.1621], ["Ga", 0.5, 0.3333, 0.1621], ["Ga", 0.6667, 0.6667, 0.1621], ["Ga", 0.8333, 1.0, 0.1621], ["Ga", 0.6667, 0.1667, 0.1621], ["Ga", 0.8333, 0.5, 0.1621], ["Ga", 0.0, 0.8333, 0.1621], ["Ga", 1.0, 0.3333, 0.1621], ["N", 0.0, 0.5, 0.1754], ["N", 0.1667, 0.8333, 0.1754], ["N", 0.0, 0.0, 0.1754], ["N", 0.1667, 0.3333, 0.1754], ["N", 0.3333, 0.6667, 0.1754], ["N", 0.3333, 0.1667, 0.1754], ["N", 0.5, 0.5, 0.1754], ["N", 0.6667, 0.8333, 0.1754], ["N", 0.5, 0.0, 0.1754], ["N", 0.6667, 0.3333, 0.1754], ["N", 0.8333, 0.6667, 0.1754], ["N", 0.8333, 0.1667, 0.1754], ["Ga", 0.0, 0.5, 0.2161], ["Ga", 0.1667, 0.8333, 0.2161], ["Ga", 0.0, 0.0, 0.2161], ["Ga", 0.1667, 0.3333, 0.2161], ["Ga", 0.3333, 0.6667, 0.2161], ["Ga", 0.3333, 0.1667, 0.2161], ["Ga", 0.5, 0.5, 0.2161], ["Ga", 0.6667, 0.8333, 0.2161], ["Ga", 0.5, 0.0, 0.2161], ["Ga", 0.6667, 0.3333, 0.2161], ["Ga", 0.8333, 0.6667, 0.2161], ["Ga", 0.8333, 0.1667, 0.2161], ["N", 0.1667, 0.6667, 0.2295], ["N", 0.3333, 1.0, 0.2295], ["N", 0.1667, 0.1667, 0.2295], ["N", 0.3333, 0.5, 0.2295], ["N", 0.5, 0.8333, 0.2295], ["N", 0.5, 0.3333, 0.2295], ["N", 0.6667, 0.6667, 0.2295], ["N", 0.8333, 1.0, 0.2295], ["N", 0.6667, 0.1667, 0.2295], ["N", 0.8333, 0.5, 0.2295], ["N", 0.0, 0.8333, 0.2295], ["N", 1.0, 0.3333, 0.2295], ["H", 0.3333, 1.0, 0.2507], ["H", 0.1667, 0.1667, 0.2507], ["H", 0.3333, 0.5, 0.2507], ["H", 0.5, 0.8333, 0.2507], ["H", 0.6667, 0.6667, 0.2507], ["H", 0.6667, 0.1667, 0.2507], ["H", 0.8333, 0.5, 0.2507], ["H", 0.0, 0.8333, 0.2507], ["H", 1.0, 0.3333, 0.2507], ["O", 0.3251, 0.6425, 0.6228], ["Ti", 0.6526, 0.5081, 0.6433], ["O", 0.033, 0.6599, 0.8081], ["O", 0.0204, 0.0185, 0.9613], ["O", 0.3877, 0.2835, 0.7735], ["O", 0.6302, 0.7809, 0.7743], ["O", 0.9933, 0.1647, 0.8873], ["O", 0.3251, 0.4995, 0.6657], ["O", 0.1425, 0.1019, 0.6763], ["O", 0.8318, 0.1598, 0.6216], ["O", 0.9006, 0.9561, 0.7298], ["O", 0.3718, 0.5416, 0.8], ["O", 0.8736, 0.033, 0.6678], ["Ca", 0.8815, 0.5441, 0.9318], ["Ti", 0.1626, 0.9976, 0.9474], ["Ti", 0.3246, 0.493, 0.9424], ["O", 0.2149, 0.2429, 0.8416], ["O", 0.6257, 0.8046, 0.6236], ["Ca", 0.6532, 0.9903, 0.6639], ["O", 0.3571, 0.0382, 0.673], ["O", 0.4834, 0.9876, 0.9587], ["Ti", 0.5511, 0.4718, 0.8873], ["O", 0.8325, 0.5189, 0.6703], ["O", 0.1605, 0.8404, 0.962], ["Ca", 0.2951, 0.8266, 0.6471], ["Ca", 0.724, 0.7161, 0.7384], ["Ca", 0.9593, 0.8447, 0.6449], ["Ti", 0.8152, 0.0787, 0.8726], ["Ti", 0.1619, 0.4777, 0.6463], ["O", 0.7249, 0.1781, 0.8726], ["O", 0.1956, 0.0411, 0.7319], ["Ca", 0.1276, 0.7218, 0.7585], ["Ca", 0.0315, 0.2074, 0.9353], ["O", 0.7067, 0.9168, 0.8916], ["Ca", 0.3996, 0.9986, 0.801], ["O", 0.4639, 0.7802, 0.6688], ["O", 0.4839, 0.6016, 0.7213], ["Ti", 0.9988, 0.6241, 0.6879], ["O", 0.9688, 0.5607, 0.7213], ["Ca", 0.84, 0.3497, 0.6446], ["O", 0.9669, 0.3347, 0.7961], ["Ca", 0.5098, 0.3017, 0.9404], ["O", 0.2286, 0.8869, 0.8469], ["Ca", 0.4882, 0.1079, 0.8717], ["O", 0.5586, 0.8132, 0.8286], ["O", 0.9361, 0.7662, 0.7568], ["Ti", 0.0154, 0.3533, 0.7584], ["Ca", 0.3062, 0.2928, 0.6505], ["O", 0.396, 0.8588, 0.8899], ["Ca", 0.7312, 0.3395, 0.7112], ["O", 0.5213, 0.3526, 0.6678], ["Ca", 0.6686, 0.0092, 0.9366], ["Ti", 0.9697, 0.1496, 0.6405], ["O", 0.6533, 0.1963, 0.6694], ["Ca", 0.0525, 0.1826, 0.8081], ["O", 0.5036, 0.5, 0.6221], ["O", 0.5039, 0.1729, 0.7288], ["O", 0.5458, 0.5279, 0.8528], ["O", 0.7129, 0.5421, 0.9062], ["Ca", 0.7773, 0.855, 0.817], ["Ti", 0.015, 0.9477, 0.7572], ["O", 0.5582, 0.018, 0.7686], ["O", 0.6552, 0.3444, 0.623], ["Ti", 0.4903, 0.9937, 0.7333], ["Ca", 0.5047, 0.7324, 0.8717], ["O", 0.1668, 0.528, 0.7531], ["Ca", 0.7575, 0.016, 0.7548], ["O", 0.2052, 0.341, 0.9646], ["O", 0.4907, 0.4916, 0.9599], ["O", 0.3689, 0.1763, 0.6223], ["O", 0.1554, 0.3211, 0.6222], ["O", 0.6175, 0.9765, 0.7146], ["Ca", 0.2042, 0.3909, 0.8733], ["O", 0.3533, 0.3244, 0.7158], ["O", 0.1062, 0.2568, 0.7567], ["Ti", 0.2011, 0.9997, 0.693], ["O", 0.3213, 0.6389, 0.9606], ["Ca", 0.3057, 0.8054, 0.9354], ["O", 0.8455, 0.6737, 0.9606], ["O", 0.8427, 0.0777, 0.8348], ["O", 0.319, 0.1457, 0.9629], ["O", 0.7989, 0.6452, 0.622], ["Ti", 0.4742, 0.7328, 0.7966], ["Ca", 0.6813, 0.6875, 0.937], ["Ti", 0.5177, 0.4845, 0.6999], ["O", 0.3297, 0.7683, 0.7916], ["O", 0.9255, 0.9916, 0.7837], ["O", 0.1127, 0.6892, 0.9022], ["O", 0.1877, 0.426, 0.9171], ["Ca", 0.7518, 0.2279, 0.8248], ["O", 0.1308, 0.8274, 0.6224], ["Ca", 0.0025, 0.1619, 0.7061], ["O", 0.0023, 0.0281, 0.6195], ["Ti", 0.088, 0.833, 0.8191], ["Ti", 0.2258, 0.7502, 0.8734], ["O", 0.1784, 0.0164, 0.9113], ["Ti", 0.3665, 0.2074, 0.7404], ["Ti", 0.4875, 0.6669, 0.6457], ["O", 0.6181, 0.6212, 0.6686], ["O", 0.1702, 0.9421, 0.7879], ["O", 0.6533, 0.4953, 0.7203], ["Ca", 0.4306, 0.345, 0.8219], ["O", 0.4673, 0.2832, 0.8924], ["O", 0.5294, 0.1851, 0.8281], ["Ca", 0.3326, 0.4529, 0.7566], ["O", 0.971, 0.877, 0.8368], ["O", 0.3151, 0.8449, 0.727], ["Ca", 0.1673, 0.5605, 0.8109], ["O", 0.5002, 0.0208, 0.6257], ["Ti", 0.5047, 0.1711, 0.6474], ["Ca", 0.1087, 0.0456, 0.869], ["O", 0.6619, 0.8418, 0.961], ["O", 0.8506, 0.1744, 0.9595], ["O", 0.0248, 0.316, 0.6656], ["O", 0.8747, 0.2529, 0.7334], ["O", 0.2409, 0.6065, 0.8572], ["O", 0.7084, 0.361, 0.9597], ["O", 0.066, 0.8187, 0.6845], ["Ca", 0.3286, 0.6639, 0.7061], ["O", 0.0367, 0.4909, 0.6212], ["O", 0.4601, 0.5529, 0.9075], ["O", 0.1483, 0.6097, 0.6725]]}, "definitions": "The barrier for holes is the channel's valence edge less the insulator's, and that for electrons is the insulator's conduction edge less the channel's. By our own rule, the glass's valence edge passes over one filled level for every 20 anions, which in oxides usually puts it 0.2 to 0.7 eV under the highest, and with nitrogen can put it further. Its conduction edge passes over up to as many empty levels that are spread over fewer than ten atoms.", "run_times": ["r²SCAN and HSE06 on the channel's crystal (4 atoms): 11 s on 16 vCPUs (Intel Xeon).", "melt, quench and vibrations of the glass with PET-MAD, 6 runs (108 atoms): 1,828 to 1,943 s each on 4 vCPUs (AMD EPYC).", "r²SCAN relaxation of the glass in the DFT code, 6 runs (108 atoms): 170 to 753 s each on 16 vCPUs (AMD EPYC, Intel Xeon).", "levels of the glass in the DFT code, once with HSE06 and twice with dielectric-dependent PBE0, 6 runs (108 atoms): 351 to 775 s each on 16 vCPUs (AMD EPYC, Intel Xeon).", "melt and quench of the insulator on the channel with PET-MAD, 10 runs (290 atoms): 640 to 1,522 s each on 16 vCPUs (AMD EPYC, Intel Xeon).", "r²SCAN relaxation of the stack in the DFT code, 10 runs (380 atoms): 439 to 1,402 s each on 16 vCPUs (Intel Xeon)."]}